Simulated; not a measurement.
{"formula": "K2Mn2CrO6", "space_group": "C2", "property": "band gap", "method": {"name": "HSE06, without phonons or spin–orbit coupling", "program": "dft", "known_error": "In our tests on 44 magnetic insulators of 3d metals, HSE06 missed the measured gap, mostly an edge of absorption, by 0.7 eV on average, and was usually too wide."}, "notes": ["The least direct gap is taken within one spin.", "HSE06's band edges were sought on its k-mesh, at points where the ground state's bands lie at or near their edges, and where its own levels pointed to a narrower gap. So a place that symmetry doesn't fix is usually taken from those bands, and is only rough.", "Excitations within a partly filled d shell can absorb light far below this gap.", "Coordinates of k are in the reciprocal axes of the conventional cell.", "The remaining notes are on the crystal's structure and ground state.", "r²SCAN+U can choose the wrong magnetic order, or give one to a crystal that really has none.", "With a U, an order of the d orbitals can distort a crystal far more than it really does."], "values": {"band_gap_eV": 2.52, "gap_type": "between opposite spins", "valence_top_at": "zone-boundary point k = (0, 0, 0.5)", "conduction_bottom_at": "near k = (0.5, 0, −0.5)", "least_direct_gap_eV": 3.0, "least_direct_gap_at": "near k = (0.25, 0.75, −0.25)", "sizes_of_the_largest_moments_within_atomic_spheres_μB": {"Mn": 3.34, "Cr": 2.44}}, "structure": {"cell": {"a": 5.244, "b": 8.754, "c": 6.425, "beta": 106.67}, "sites": [["K", "2a", 0, 0, 0], ["K", "2a", 0, 0.3381, 0], ["Mn", "2b", 0, 0.5004, 0.5], ["Mn", "2b", 0, 0.833, 0.5], ["Cr", "2b", 0, 0.1704, 0.5], ["O", "4c", 0.1974, 0.3427, 0.672], ["O", "4c", 0.2174, 0.6664, 0.6607], ["O", "4c", 0.2285, 0.9993, 0.6591]], "relaxed_in": "r²SCAN+U (U = 1.7 eV on Mn and 1 eV on Cr)", "starting_structure": "a calculated one from the Alexandria database"}, "ground_state": {"method": "r²SCAN+U", "program": "dft", "energy_above_hull_meV_per_atom": 22, "band_gap_eV": 1.27, "magnetic_order": "ferrimagnetic", "kind_of_order_is_decided_in_this_method": false}, "notes_on_the_results": {"notes": ["The valence top is in the minority spin, and the conduction bottom in the other.", "The remaining notes are on the crystal's structure and ground state.", "The crystal's relaxation began in space group C2/m with 11 atoms in the primitive cell, and didn't keep that symmetry.", "Against the structure on which the magnetic orders were first compared, the lowest one's relaxation shifts atoms by up to 0.10 Å."]}, "run_times": {"this_property": ["HSE06 single point with band energies (11 atoms, 48 k-points, bands at 4 k-points, spin-polarised): 24 s on 16 vCPUs (Intel Xeon)."]}}